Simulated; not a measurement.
{"formula": "NbPd2Cu", "space_group": "I4/mmm", "property": "relaxed structure and formation energy", "method": {"name": "r²SCAN", "program": "dft", "known_error": "On alloys and other crystals with few anions or none in our tests, it missed measured formation enthalpies by 0.05 eV per atom and volumes by 1.5% on average. Its competing phases and elements may have used any of our builds. Put on one zero, their energies agreed within 0.13 meV per atom in nine of ten, but about one magnetic run in fifty ended in another state."}, "notes": ["A learned potential took the relaxation's first steps, and DFT finished it. No distortion of lower symmetry was looked for, except any that an order of spins or orbitals brings, so the crystal may be unstable against one.", "The hull is built from a list of measured and predicted phases of these elements, in the same method. Most of those were relaxed by a learned potential and then loosely by DFT, which in a few left the potential's cell as it was.", "In our tests the cohesive energies of 22 transition metals missed by 0.4 eV per atom on average, and a compound carries its elements' errors in proportion.", "The states at the Fermi level are averaged over about 0.1 eV.", "The formation energy is relative to bcc Nb, fcc Pd (ferromagnetic in r²SCAN, unlike the real metal; the moments lower that metal by about 10 meV per Pd atom) and fcc Cu.", "Our list of phases has no other structure of this formula, so none was compared."], "caution": "Some of these results are doubtful; see the notes after them.", "values": {"formation_energy_eV_per_atom": -0.288, "energy_above_hull_meV_per_atom": 40, "cohesive_energy_eV_per_atom": 4.92, "band_gap_eV": 0.0, "states_at_fermi_level_per_eV_per_atom": 0.51, "unenhanced_sommerfeld_coefficient_mJ_per_K2_per_mol_of_atoms": 1.21, "density_g_per_cm3": 10.5, "volume_Å3_per_atom": 14.6, "magnetic_order": "ferromagnetic", "kind_of_order_is_decided_in_this_method": false, "net_moment_μB_per_formula_unit": 0.16, "dimensions_of_bonding": 3, "is_polar": false, "nearest_neighbours_Å": {"Nb–Cu": 2.74, "Pd–Pd": 2.74}, "neighbours": {"Nb": "4 Cu at 2.74 Å and 8 Pd at 2.75 Å [cuboctahedron]", "Pd": "4 Pd at 2.74 Å, 4 Nb at 2.75 Å and 4 Cu at 2.75 Å [cuboctahedron]", "Cu": "4 Nb at 2.74 Å and 8 Pd at 2.75 Å [cuboctahedron]"}, "shortest_distances_of_other_pairs_Å": {"Nb–Nb": 3.87, "Cu–Cu": 3.87}, "lowest_mixture_of_other_formulas": [{"formula": "NbPd2", "space_group": "Immm", "share_of_atoms": 0.75, "formation_energy_eV_per_atom": -0.436, "structure_is_from": "the Materials Project"}, {"formula": "Cu", "share_of_atoms": 0.25}], "energy_above_that_mixture_meV_per_atom": 40}, "structure": {"cell": {"a": 3.873, "c": 7.786}, "sites": [["Nb", "2a", 0, 0, 0], ["Pd", "4d", 0, 0.5, 0.25], ["Cu", "2b", 0, 0, 0.5]], "relaxed_in": "r²SCAN", "before_relaxation": {"source": "a calculated one from the Alexandria database", "space_group": "I4/mmm", "cell": {"a": 3.915, "c": 7.864}, "sites": [["Nb", "2a", 0, 0, 0], ["Pd", "4d", 0, 0.5, 0.25], ["Cu", "2b", 0, 0, 0.5]]}}, "notes_on_the_results": {"notes": ["Its moments are too faint for the states to be ranked, so the kind of order isn't decided.", "DFT often gives a metal weak moments that the real one lacks, so this one's may not be real."]}, "run_times": {"relaxation_and_ground_state": ["The learned potential PET-MAD, first guess at the structure, which DFT may not use (4 atoms): 16 s on 4 vCPUs (AMD EPYC).", "r²SCAN single point, 8 runs: from 5 s (4 atoms, 147 k-points, spin-polarised) to 29 s (8 atoms, 300 k-points, spin-polarised, light settings) on 4 vCPUs, summing to 1.8 min.", "r²SCAN relaxation (4 atoms, 800 k-points, spin-polarised, 5 steps): 18 s on 4 vCPUs (Intel Xeon).", "r²SCAN relaxation (4 atoms, 3,456 k-points, spin-polarised, 5 steps): 15 s on 16 vCPUs (AMD EPYC).", "r²SCAN single point with band energies (4 atoms, 3,456 k-points, bands at 301 k-points, spin-polarised): 12 s on 16 vCPUs (AMD EPYC).", "Together these used 17 vCPU-minutes."]}}